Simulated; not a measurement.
{"formula": "In2AsP", "space_group": "P-4m2", "property": "large polarons", "method": {"name": "r²SCAN+rVV10, by Fröhlich's model and Feynman's solution of it, from the band masses, the Born charges and the vibrations at Γ, with the response to a field in r²SCAN", "program": "dft", "known_error": "In our tests on six simple semiconductors and halides, the electrons' coupling lay within 20% of the value that follows from measurements in five (listed by Devreese, arXiv:cond-mat/0004497) and was half of it in CuCl (whose measured phonon we took from memory), and holes, edges of d or f bands and compounds of Pb, Bi or Po weren't tested."}, "notes": ["Spin–orbit coupling is left out. Where an edge is made of the levels of In or As, other than s levels, it can change that carrier's mass severalfold, and the other values change with the mass.", "Masses are in electron masses, at the polar phonons' energy from each band edge, and α is the Fröhlich coupling. The model leaves out short-range forces, which can trap a carrier whatever its α."], "caution": "Some of these results are doubtful; see the notes after them.", "structure": {"cell": {"a": 4.231, "c": 5.98}, "sites": [["In", "2g", 0, 0.5, 0.2578], ["As", "1a", 0, 0, 0], ["P", "1c", 0.5, 0.5, 0.5]], "relaxed_in": "r²SCAN+rVV10", "starting_structure": "a calculated one from the Materials Project"}, "values": {"electron_frohlich_coupling": 0.076, "electron_polaron_binding_meV": 2.7, "electron_polaron_mass_m_e": 0.046, "hole_frohlich_coupling": 0.245, "hole_polaron_binding_meV": 8.8, "hole_polaron_mass_m_e": 0.48, "mean_longitudinal_polar_phonon_meV": 36}, "ground_state": {"method": "r²SCAN+rVV10", "program": "dft", "energy_above_hull_meV_per_atom": 5, "magnetic_order": "none"}, "notes_on_the_results": {"notes": ["ε∞ is 11.03 and ε₀ is 13.9, and 1/ε∞ − 1/ε₀, as a mean over directions, is 0.0189. The longitudinal polar modes that screen most lie between 28 and 40 meV.", "Electrons, at Γ: the conductivity mass is 0.045, and α uses ⟨√m⟩² = 0.043. Summed over the polar modes, α is 0.08, and with a mean phonon of 36 meV the length √(ħ/2mω) is 50.0 Å. The polaron is bound by 2.7 meV, and its mass is 0.046.", "Holes, at Γ: the conductivity mass is 0.46, and α uses ⟨√m⟩² = 0.44, over 3 bands. Summed over the polar modes, α is 0.24, and with a mean phonon of 36 meV the length √(ħ/2mω) is 15.6 Å. The polaron is bound by 8.8 meV, and its mass is 0.48. By direction and band, the masses run from about 0.043 to 1.9 or more, so one mass stands for them only roughly.", "Each band within 0.12 eV of an edge is calculated out to 0.4 Å⁻¹ from it, and interpolated smoothly between the calculated directions. The conductivity mass is from the carriers' mean squared speed in those bands, by Boltzmann's weights. Their kT is set to two fifths of the phonons' energy, so that a parabolic band's current would be carried at that energy.", "For the coupling and the range of masses, a band is taken as a parabola in each direction, which understates α and the polaron's mass where it flattens further out. Where it doesn't reach the phonons' energy, the parabola is fitted where it comes nearest to that, and is rough. In the coupling, a split-off band counts by its Boltzmann factor at 300 K, or is left out if it's over 0.04 eV away and flat in some direction. A polaron's mass is the conductivity mass times the factor that Feynman's whole solution gives for the ellipsoid that best fits its band.", "With so narrow a calculated gap, ε∞ and a light band's mass can be far off, and the polarons' values with them.", "The remaining notes are on the crystal's structure and ground state.", "At its size, the gap in r²SCAN+rVV10 is typically 20 to 40% too narrow, by our tests, and can be under half the real one."]}, "run_times": {"this_property": ["r²SCAN+rVV10 finite-difference Γ-point phonons with their ground state (4 atoms, 392 k-points): 81 s on 4 vCPUs (AMD EPYC).", "r²SCAN DFPT permittivity and Born charges with their ground state (4 atoms, 392 k-points, further k-points of its own for the field's response): 71 s on 4 vCPUs (AMD EPYC).", "r²SCAN+rVV10 single point with band energies (4 atoms, 216 k-points, bands at 49 k-points): 9 s on 4 vCPUs (AMD EPYC).", "Together these used 11 vCPU-minutes."]}}